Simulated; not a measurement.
{"series": "XPS lines: the N vacancy in a stack of Si₃N₄ on the polar faces of GaN, by its depth at interface 1, the Ga face, (0001), of GaN under Si₃N₄", "what_changes": "its depth. The atom with the hole differs too, as each member says", "about": "These values are gathered from the members' own records, and the series may have further members that aren't given here. A pair of members is compared in the methods that have both. The methods disagree on it if two put it in opposite orders, each by more than any stated margin, and it's otherwise too close to tell if one is within that margin. Signs are counted likewise. A percentage is null where the mean size is within the margin. Agreement between methods doesn't show that they're right.", "quantities": [{"quantity": "the change that the defect makes in an atom's Ga 2p binding energy, in eV, with the defect in charge 0", "methods_and_checks": ["XPS binding energies by ΔSCF in VASP 6.6.1, with plane waves to 420 eV and PAW potentials, in the screened hybrid HSE06, the meta-GGA r²SCAN and the GGA PBEsol, each self-consistent. A binding energy is the total energy with one core electron taken from one atom, less the ground state's, with the atoms held. The valence electrons relax about the hole. The hole is spherical and has no spin, and the other core electrons are frozen, so there are no multiplets, spin–orbit splittings, satellites or widths. The structures were relaxed beforehand in our DFT code's HSE06. The runs have the one k-point (¼, ¼, ¼). The electron leaves the cell, and the hole's periodic images are removed by this study's own solution of Komsa and Pasquarello's model, with the layers' calculated optical permittivities. That leaves a lone hole at its nearest interface, with the thick layer on each side going on for ever, and with any layer of under 8.5 Å between them as it is. No layer has free carriers. The defect has the lowest form that a search found near its site, from starts that were built by rule or proposed by learned potentials. It's named as it was built, and its bonds show what it became. Only a few of the added and near atoms have a hole. Most near ones were picked for a bond to an added atom or for the largest change of their potential in our DFT code, so they aren't typical. Each charge has the spin that a search for lower electronic states found in our DFT code, and keeps it with the hole. Of the charges that stayed at the defect, those given are up to three that HSE06 has lowest as the Fermi level crosses the gap of GaN, with the one at its top, and the neutral one of a bare O vacancy. None under −4 was tried, and those over +4 only for some impurities and added protons. The defect's own images are removed by that model too, with static permittivities, and its cell is lined up with the clean stack at the far atoms. Each binding energy is calculated as a difference from the same line in a gas. A shift uses no measured value. The valence edge of GaN is its bulk's, at the layer's middle in the clean stack, in each functional's own bands, and a crystal's includes spin–orbit coupling. Its distance from this cell's last filled level is our DFT code's, with r²SCAN's for PBEsol. A measurement from the Fermi level is higher by that level's height over the edge. Against measurements, this study's HSE06 values (r²SCAN's at metals) were off on average by 0.32 eV (28.4%) in 55 shifts of atoms at interfaces or defects (with the right sign in 50 of the 51 of 0.3 eV or more), 0.33 eV (12.1%) in 16 shifts between layers (with the right sign in 16 of the 16 of 0.3 eV or more) and 0.42 eV (42% of a typical shift of 1 eV) in 38 lines counted from another element's or from a metal's Fermi level. Our marks are 25% with nine right signs in ten for each of the first two groups, and 0.5 eV for the third. By those, the first misses. Without GeO₂'s values, whose miss led us to change Ge's PAW file, the first group was 0.29 eV (26.6%) off, and the first misses. 49 more measured values have no calculated one. A measured peak's assignment to a bonding is itself often inferred, and some were measured on another shell, as Ga's and Ge's 3d. Of the shifts in the first two groups, Ga's 6 were 0.39 eV (55%) off, too small. As a test of the frozen core, HSE06's shifts between gas molecules were set against all-electron ΔSCF in PySCF: Ga 2p was, on average over 2 shifts, 0.08 eV (5%) too large. Each value is one atom's, in one small model, and atoms of one bonding differ by a few tenths of an eV in a glass. The core is frozen but for the hole."], "members": [{"member": "a vacancy of N (built at N133), 1.4 Å into the GaN from interface 1: Ga147, 1.8 Å from the defect's centre, with bonds to three N", "note": "In HSE06, r²SCAN and PBEsol the hole on Ga147 in charge 0 moves the unpaired electrons among the defect's atoms, which is counted in its screening, though sudden photoemission need not do that.", "HSE06": 0.01, "r²SCAN": -0.02, "PBEsol": 0.0}, {"member": "a vacancy of N (built at N71), 6.0 Å into the GaN from interface 2: Ga87, 1.9 Å from the defect's centre, with bonds to three N and one Ga", "HSE06": -0.28, "r²SCAN": -0.29, "PBEsol": -0.27}], "agreement": {"margin": 0.1, "all methods": {"on_each_member's_sign": {"agree": 1, "disagree": 0, "too_close_to_tell": 1}, "on_each_pair's_order": {"agree": 1, "disagree": 0}}, "r²SCAN against HSE06": {"on_each_member's_sign": {"agree": 1, "disagree": 0, "too_close_to_tell": 1}, "on_each_pair's_order": {"agree": 1, "disagree": 0}, "mean_difference": -0.02, "mean_absolute_difference_as_percent_of_the_mean_size": 13.8, "mean_absolute_difference_in_changes_between_members_as_percent_of_their_mean_size": 6.9}, "PBEsol against HSE06": {"on_each_member's_sign": {"agree": 1, "disagree": 0, "too_close_to_tell": 1}, "on_each_pair's_order": {"agree": 1, "disagree": 0}, "mean_difference": 0.0, "mean_absolute_difference_as_percent_of_the_mean_size": 6.9, "mean_absolute_difference_in_changes_between_members_as_percent_of_their_mean_size": 6.9}}}, {"quantity": "the change that the defect makes in an atom's Ga 2p binding energy, in eV, with the defect in charge −1", "methods_and_checks": ["XPS binding energies by ΔSCF in VASP 6.6.1, with plane waves to 420 eV and PAW potentials, in the screened hybrid HSE06, the meta-GGA r²SCAN and the GGA PBEsol, each self-consistent. A binding energy is the total energy with one core electron taken from one atom, less the ground state's, with the atoms held. The valence electrons relax about the hole. The hole is spherical and has no spin, and the other core electrons are frozen, so there are no multiplets, spin–orbit splittings, satellites or widths. The structures were relaxed beforehand in our DFT code's HSE06. The runs have the one k-point (¼, ¼, ¼). The electron leaves the cell, and the hole's periodic images are removed by this study's own solution of Komsa and Pasquarello's model, with the layers' calculated optical permittivities. That leaves a lone hole at its nearest interface, with the thick layer on each side going on for ever, and with any layer of under 8.5 Å between them as it is. No layer has free carriers. The defect has the lowest form that a search found near its site, from starts that were built by rule or proposed by learned potentials. It's named as it was built, and its bonds show what it became. Only a few of the added and near atoms have a hole. Most near ones were picked for a bond to an added atom or for the largest change of their potential in our DFT code, so they aren't typical. Each charge has the spin that a search for lower electronic states found in our DFT code, and keeps it with the hole. Of the charges that stayed at the defect, those given are up to three that HSE06 has lowest as the Fermi level crosses the gap of GaN, with the one at its top, and the neutral one of a bare O vacancy. None under −4 was tried, and those over +4 only for some impurities and added protons. The defect's own images are removed by that model too, with static permittivities, and its cell is lined up with the clean stack at the far atoms. Each binding energy is calculated as a difference from the same line in a gas. A shift uses no measured value. The valence edge of GaN is its bulk's, at the layer's middle in the clean stack, in each functional's own bands, and a crystal's includes spin–orbit coupling. Its distance from this cell's last filled level is our DFT code's, with r²SCAN's for PBEsol. A measurement from the Fermi level is higher by that level's height over the edge. Against measurements, this study's HSE06 values (r²SCAN's at metals) were off on average by 0.32 eV (28.4%) in 55 shifts of atoms at interfaces or defects (with the right sign in 50 of the 51 of 0.3 eV or more), 0.33 eV (12.1%) in 16 shifts between layers (with the right sign in 16 of the 16 of 0.3 eV or more) and 0.42 eV (42% of a typical shift of 1 eV) in 38 lines counted from another element's or from a metal's Fermi level. Our marks are 25% with nine right signs in ten for each of the first two groups, and 0.5 eV for the third. By those, the first misses. Without GeO₂'s values, whose miss led us to change Ge's PAW file, the first group was 0.29 eV (26.6%) off, and the first misses. 49 more measured values have no calculated one. A measured peak's assignment to a bonding is itself often inferred, and some were measured on another shell, as Ga's and Ge's 3d. Of the shifts in the first two groups, Ga's 6 were 0.39 eV (55%) off, too small. As a test of the frozen core, HSE06's shifts between gas molecules were set against all-electron ΔSCF in PySCF: Ga 2p was, on average over 2 shifts, 0.08 eV (5%) too large. Each value is one atom's, in one small model, and atoms of one bonding differ by a few tenths of an eV in a glass. The core is frozen but for the hole."], "members": [{"member": "a vacancy of N (built at N133), 1.4 Å into the GaN from interface 1: Ga147, 1.8 Å from the defect's centre, with bonds to three N and one Ga"}, {"member": "a vacancy of N (built at N240), 1.5 Å into the amorphous Si₃N₄ from interface 1: Ga142, 2.3 Å from the defect's centre, with bonds to three N and one H", "note": "With the defect in charge −1, the stack's own bond N153–H154 has broken.", "HSE06": -0.99, "r²SCAN": -0.93, "PBEsol": -0.9}, {"member": "a vacancy of N (built at N71), 6.0 Å into the GaN from interface 2: Ga87, 1.8 Å from the defect's centre, with bonds to three N and one Ga", "HSE06": -0.93, "r²SCAN": -0.92, "PBEsol": -0.86}]}, {"quantity": "the change that the defect makes in an atom's Ga 2p binding energy, in eV, with the defect in charge +1", "methods_and_checks": ["XPS binding energies by ΔSCF in VASP 6.6.1, with plane waves to 420 eV and PAW potentials, in the screened hybrid HSE06, the meta-GGA r²SCAN and the GGA PBEsol, each self-consistent. A binding energy is the total energy with one core electron taken from one atom, less the ground state's, with the atoms held. The valence electrons relax about the hole. The hole is spherical and has no spin, and the other core electrons are frozen, so there are no multiplets, spin–orbit splittings, satellites or widths. The structures were relaxed beforehand in our DFT code's HSE06. The runs have the one k-point (¼, ¼, ¼). The electron leaves the cell, and the hole's periodic images are removed by this study's own solution of Komsa and Pasquarello's model, with the layers' calculated optical permittivities. That leaves a lone hole at its nearest interface, with the thick layer on each side going on for ever, and with any layer of under 8.5 Å between them as it is. No layer has free carriers. The defect has the lowest form that a search found near its site, from starts that were built by rule or proposed by learned potentials. It's named as it was built, and its bonds show what it became. Only a few of the added and near atoms have a hole. Most near ones were picked for a bond to an added atom or for the largest change of their potential in our DFT code, so they aren't typical. Each charge has the spin that a search for lower electronic states found in our DFT code, and keeps it with the hole. Of the charges that stayed at the defect, those given are up to three that HSE06 has lowest as the Fermi level crosses the gap of GaN, with the one at its top, and the neutral one of a bare O vacancy. None under −4 was tried, and those over +4 only for some impurities and added protons. The defect's own images are removed by that model too, with static permittivities, and its cell is lined up with the clean stack at the far atoms. Each binding energy is calculated as a difference from the same line in a gas. A shift uses no measured value. The valence edge of GaN is its bulk's, at the layer's middle in the clean stack, in each functional's own bands, and a crystal's includes spin–orbit coupling. Its distance from this cell's last filled level is our DFT code's, with r²SCAN's for PBEsol. A measurement from the Fermi level is higher by that level's height over the edge. Against measurements, this study's HSE06 values (r²SCAN's at metals) were off on average by 0.32 eV (28.4%) in 55 shifts of atoms at interfaces or defects (with the right sign in 50 of the 51 of 0.3 eV or more), 0.33 eV (12.1%) in 16 shifts between layers (with the right sign in 16 of the 16 of 0.3 eV or more) and 0.42 eV (42% of a typical shift of 1 eV) in 38 lines counted from another element's or from a metal's Fermi level. Our marks are 25% with nine right signs in ten for each of the first two groups, and 0.5 eV for the third. By those, the first misses. Without GeO₂'s values, whose miss led us to change Ge's PAW file, the first group was 0.29 eV (26.6%) off, and the first misses. 49 more measured values have no calculated one. A measured peak's assignment to a bonding is itself often inferred, and some were measured on another shell, as Ga's and Ge's 3d. Of the shifts in the first two groups, Ga's 6 were 0.39 eV (55%) off, too small. As a test of the frozen core, HSE06's shifts between gas molecules were set against all-electron ΔSCF in PySCF: Ga 2p was, on average over 2 shifts, 0.08 eV (5%) too large. Each value is one atom's, in one small model, and atoms of one bonding differ by a few tenths of an eV in a glass. The core is frozen but for the hole."], "members": [{"member": "a vacancy of N (built at N133), 1.4 Å into the GaN from interface 1: Ga147, 1.9 Å from the defect's centre, with bonds to three N", "PBEsol": 0.59}, {"member": "a vacancy of N (built at N240), 1.5 Å into the amorphous Si₃N₄ from interface 1: Ga142, 2.7 Å from the defect's centre, with bonds to three N", "note": "With the defect in charge +1, the stack's own bond N153–H154 has broken.", "HSE06": 0.8, "r²SCAN": 0.74, "PBEsol": 0.68}, {"member": "a vacancy of N (built at N71), 6.0 Å into the GaN from interface 2: Ga87, 2.0 Å from the defect's centre, with bonds to three N", "HSE06": 0.68, "r²SCAN": 0.59, "PBEsol": 0.56}]}, {"quantity": "the change that the defect makes in an atom's N 1s binding energy, in eV, with the defect in charge +3", "methods_and_checks": ["XPS binding energies by ΔSCF in VASP 6.6.1, with plane waves to 420 eV and PAW potentials, in the screened hybrid HSE06, the meta-GGA r²SCAN and the GGA PBEsol, each self-consistent. A binding energy is the total energy with one core electron taken from one atom, less the ground state's, with the atoms held. The valence electrons relax about the hole. The hole is spherical and has no spin, and the other core electrons are frozen, so there are no multiplets, spin–orbit splittings, satellites or widths. The structures were relaxed beforehand in our DFT code's HSE06. The runs have the one k-point (¼, ¼, ¼). The electron leaves the cell, and the hole's periodic images are removed by this study's own solution of Komsa and Pasquarello's model, with the layers' calculated optical permittivities. That leaves a lone hole at its nearest interface, with the thick layer on each side going on for ever, and with any layer of under 8.5 Å between them as it is. No layer has free carriers. The defect has the lowest form that a search found near its site, from starts that were built by rule or proposed by learned potentials. It's named as it was built, and its bonds show what it became. Only a few of the added and near atoms have a hole. Most near ones were picked for a bond to an added atom or for the largest change of their potential in our DFT code, so they aren't typical. Each charge has the spin that a search for lower electronic states found in our DFT code, and keeps it with the hole. Of the charges that stayed at the defect, those given are up to three that HSE06 has lowest as the Fermi level crosses the gap of GaN, with the one at its top, and the neutral one of a bare O vacancy. None under −4 was tried, and those over +4 only for some impurities and added protons. The defect's own images are removed by that model too, with static permittivities, and its cell is lined up with the clean stack at the far atoms. Each binding energy is calculated as a difference from the same line in a gas, and put on an absolute scale by the measured N 1s at 405.56 eV in NH₃ (as given in Huang, J. Chem. Theory Comput., 20, 7990, 2024). A shift uses no measured value. The valence edge of GaN is its bulk's, at the layer's middle in the clean stack, in each functional's own bands, and a crystal's includes spin–orbit coupling. Its distance from this cell's last filled level is our DFT code's, with r²SCAN's for PBEsol. A measurement from the Fermi level is higher by that level's height over the edge. Against measurements, this study's HSE06 values (r²SCAN's at metals) were off on average by 0.32 eV (28.4%) in 55 shifts of atoms at interfaces or defects (with the right sign in 50 of the 51 of 0.3 eV or more), 0.33 eV (12.1%) in 16 shifts between layers (with the right sign in 16 of the 16 of 0.3 eV or more) and 0.42 eV (42% of a typical shift of 1 eV) in 38 lines counted from another element's or from a metal's Fermi level. Our marks are 25% with nine right signs in ten for each of the first two groups, and 0.5 eV for the third. By those, the first misses. Without GeO₂'s values, whose miss led us to change Ge's PAW file, the first group was 0.29 eV (26.6%) off, and the first misses. 49 more measured values have no calculated one. A measured peak's assignment to a bonding is itself often inferred, and some were measured on another shell, as Ga's and Ge's 3d. As a test of the frozen core, HSE06's shifts between gas molecules were set against all-electron ΔSCF in PySCF: N 1s was, on average over 5 shifts, 0.07 eV (2%) off. Each value is one atom's, in one small model, and atoms of one bonding differ by a few tenths of an eV in a glass. The core is frozen but for the hole."], "members": [{"member": "a vacancy of N (built at N133), 1.4 Å into the GaN from interface 1: N238, 3.0 Å from the defect's centre, with bonds to two Si and one Ga", "HSE06": 1.64, "r²SCAN": 1.49, "PBEsol": 1.32}, {"member": "a vacancy of N (built at N269), 3.7 Å into the amorphous Si₃N₄ from interface 1: N245, 3.2 Å from the defect's centre, with bonds to four Si", "note": "With the defect in charge +3, the stack's own bond N153–H154 has broken; 8 bonds beyond the defect's own atoms have formed or broken, so the changes include a rearrangement of the stack. ", "HSE06": 2.27, "r²SCAN": 2.19, "PBEsol": 2.07}, {"member": "a vacancy of N (built at N269), 3.7 Å into the amorphous Si₃N₄ from interface 1: N267, 1.5 Å from the defect's centre, with bonds to two Si and one H", "note": "With the defect in charge +3, the stack's own bond N153–H154 has broken; 8 bonds beyond the defect's own atoms have formed or broken, so the changes include a rearrangement of the stack. ", "HSE06": 1.71, "r²SCAN": 1.7, "PBEsol": 1.52}, {"member": "a vacancy of N (built at N267), 5.1 Å into the amorphous Si₃N₄ from interface 1: N245, 4.6 Å from the defect's centre, with bonds to four Si", "note": "With the defect in charge +3, 6 bonds beyond the defect's own atoms have formed or broken, so the changes include a rearrangement of the stack.", "HSE06": 2.02, "r²SCAN": 1.94, "PBEsol": 1.83}, {"member": "a vacancy of N (built at N267), 5.1 Å into the amorphous Si₃N₄ from interface 1: N284, 2.8 Å from the defect's centre, with bonds to three Si", "note": "With the defect in charge +3, 6 bonds beyond the defect's own atoms have formed or broken, so the changes include a rearrangement of the stack.", "HSE06": 1.14, "r²SCAN": 1.11, "PBEsol": 1.04}, {"member": "a vacancy of N (built at N71), 6.0 Å into the GaN from interface 2: N72, 3.2 Å from the defect's centre, with bonds to four Ga", "HSE06": 1.34, "r²SCAN": 1.14}], "agreement": {"margin": 0.1, "all methods": {"on_each_member's_sign": {"agree": 6, "disagree": 0}, "on_each_pair's_order": {"agree": 13, "disagree": 0, "too_close_to_tell": 2}}, "r²SCAN against HSE06": {"on_each_member's_sign": {"agree": 6, "disagree": 0}, "on_each_pair's_order": {"agree": 13, "disagree": 0, "too_close_to_tell": 2}, "mean_difference": -0.0917, "mean_absolute_difference_as_percent_of_the_mean_size": 5.4, "mean_absolute_difference_in_changes_between_members_as_percent_of_their_mean_size": 16.9}, "PBEsol against HSE06": {"on_each_member's_sign": {"agree": 5, "disagree": 0}, "on_each_pair's_order": {"agree": 9, "disagree": 0, "too_close_to_tell": 1}, "mean_difference": -0.2, "mean_absolute_difference_as_percent_of_the_mean_size": 11.4, "mean_absolute_difference_in_changes_between_members_as_percent_of_their_mean_size": 17.0}}}, {"quantity": "the change that the defect makes in an atom's N 1s binding energy, in eV, with the defect in charge +1", "methods_and_checks": ["XPS binding energies by ΔSCF in VASP 6.6.1, with plane waves to 420 eV and PAW potentials, in the screened hybrid HSE06, the meta-GGA r²SCAN and the GGA PBEsol, each self-consistent. A binding energy is the total energy with one core electron taken from one atom, less the ground state's, with the atoms held. The valence electrons relax about the hole. The hole is spherical and has no spin, and the other core electrons are frozen, so there are no multiplets, spin–orbit splittings, satellites or widths. The structures were relaxed beforehand in our DFT code's HSE06. The runs have the one k-point (¼, ¼, ¼). The electron leaves the cell, and the hole's periodic images are removed by this study's own solution of Komsa and Pasquarello's model, with the layers' calculated optical permittivities. That leaves a lone hole at its nearest interface, with the thick layer on each side going on for ever, and with any layer of under 8.5 Å between them as it is. No layer has free carriers. The defect has the lowest form that a search found near its site, from starts that were built by rule or proposed by learned potentials. It's named as it was built, and its bonds show what it became. Only a few of the added and near atoms have a hole. Most near ones were picked for a bond to an added atom or for the largest change of their potential in our DFT code, so they aren't typical. Each charge has the spin that a search for lower electronic states found in our DFT code, and keeps it with the hole. Of the charges that stayed at the defect, those given are up to three that HSE06 has lowest as the Fermi level crosses the gap of GaN, with the one at its top, and the neutral one of a bare O vacancy. None under −4 was tried, and those over +4 only for some impurities and added protons. The defect's own images are removed by that model too, with static permittivities, and its cell is lined up with the clean stack at the far atoms. Each binding energy is calculated as a difference from the same line in a gas, and put on an absolute scale by the measured N 1s at 405.56 eV in NH₃ (as given in Huang, J. Chem. Theory Comput., 20, 7990, 2024). A shift uses no measured value. The valence edge of GaN is its bulk's, at the layer's middle in the clean stack, in each functional's own bands, and a crystal's includes spin–orbit coupling. Its distance from this cell's last filled level is our DFT code's, with r²SCAN's for PBEsol. A measurement from the Fermi level is higher by that level's height over the edge. Against measurements, this study's HSE06 values (r²SCAN's at metals) were off on average by 0.32 eV (28.4%) in 55 shifts of atoms at interfaces or defects (with the right sign in 50 of the 51 of 0.3 eV or more), 0.33 eV (12.1%) in 16 shifts between layers (with the right sign in 16 of the 16 of 0.3 eV or more) and 0.42 eV (42% of a typical shift of 1 eV) in 38 lines counted from another element's or from a metal's Fermi level. Our marks are 25% with nine right signs in ten for each of the first two groups, and 0.5 eV for the third. By those, the first misses. Without GeO₂'s values, whose miss led us to change Ge's PAW file, the first group was 0.29 eV (26.6%) off, and the first misses. 49 more measured values have no calculated one. A measured peak's assignment to a bonding is itself often inferred, and some were measured on another shell, as Ga's and Ge's 3d. As a test of the frozen core, HSE06's shifts between gas molecules were set against all-electron ΔSCF in PySCF: N 1s was, on average over 5 shifts, 0.07 eV (2%) off. Each value is one atom's, in one small model, and atoms of one bonding differ by a few tenths of an eV in a glass. The core is frozen but for the hole."], "members": [{"member": "a vacancy of N (built at N133), 1.4 Å into the GaN from interface 1: N238, 3.0 Å from the defect's centre, with bonds to two Si and one Ga", "HSE06": 0.47, "r²SCAN": 0.44, "PBEsol": 0.41}, {"member": "a vacancy of N (built at N240), 1.5 Å into the amorphous Si₃N₄ from interface 1: N153, 2.7 Å from the defect's centre, with bonds to two Si and one Ga", "note": "With the defect in charge +1, the stack's own bond N153–H154 has broken.", "HSE06": -1.35, "r²SCAN": -1.37, "PBEsol": -1.24}, {"member": "a vacancy of N (built at N262), 3.4 Å into the amorphous Si₃N₄ from interface 1: N253, 2.7 Å from the defect's centre, with bonds to two Si and one Ga", "HSE06": 0.97, "r²SCAN": 0.91, "PBEsol": 0.84}, {"member": "a vacancy of N (built at N269), 3.7 Å into the amorphous Si₃N₄ from interface 1: N245, 3.6 Å from the defect's centre, with bonds to three Si", "note": "With the defect in charge +1, 6 bonds beyond the defect's own atoms have formed or broken, so the changes include a rearrangement of the stack. ", "HSE06": 0.08, "r²SCAN": 0.07, "PBEsol": 0.06}, {"member": "a vacancy of N (built at N269), 3.7 Å into the amorphous Si₃N₄ from interface 1: N267, 2.3 Å from the defect's centre, with bonds to three Si", "note": "With the defect in charge +1, 6 bonds beyond the defect's own atoms have formed or broken, so the changes include a rearrangement of the stack. ", "HSE06": 0.58, "r²SCAN": 0.56, "PBEsol": 0.53}, {"member": "a vacancy of N (built at N267), 5.1 Å into the amorphous Si₃N₄ from interface 1: N245, 4.8 Å from the defect's centre, with bonds to three Si", "note": "With the defect in charge +1, Si205 lies 2.0 Å from its own site in the clean stack; 6 bonds beyond the defect's own atoms have formed or broken, so the changes include a rearrangement of the stack.", "HSE06": 0.12, "r²SCAN": 0.11, "PBEsol": 0.1}, {"member": "a vacancy of N (built at N267), 5.1 Å into the amorphous Si₃N₄ from interface 1: N284, 2.7 Å from the defect's centre, with bonds to two Si", "note": "With the defect in charge +1, Si205 lies 2.0 Å from its own site in the clean stack; 6 bonds beyond the defect's own atoms have formed or broken, so the changes include a rearrangement of the stack.", "HSE06": -1.63, "r²SCAN": -1.64, "PBEsol": -1.54}, {"member": "a vacancy of N (built at N255), 5.5 Å into the amorphous Si₃N₄ from interface 1: N173, 4.4 Å from the defect's centre, with bonds to three Si", "HSE06": 2.21, "r²SCAN": 2.14, "PBEsol": 2.02}, {"member": "a vacancy of N (built at N255), 5.5 Å into the amorphous Si₃N₄ from interface 1: N285, 2.6 Å from the defect's centre, with bonds to three Si", "HSE06": 0.04, "r²SCAN": 0.03, "PBEsol": 0.02}, {"member": "a vacancy of N (built at N71), 6.0 Å into the GaN from interface 2: N72, 3.2 Å from the defect's centre, with bonds to four Ga", "HSE06": 0.44, "r²SCAN": 0.41, "PBEsol": 0.38}], "agreement": {"margin": 0.1, "all methods": {"on_each_member's_sign": {"agree": 7, "disagree": 0, "too_close_to_tell": 3}, "on_each_pair's_order": {"agree": 41, "disagree": 0, "too_close_to_tell": 4}}, "r²SCAN against HSE06": {"on_each_member's_sign": {"agree": 8, "disagree": 0, "too_close_to_tell": 2}, "on_each_pair's_order": {"agree": 41, "disagree": 0, "too_close_to_tell": 4}, "mean_difference": -0.027, "mean_absolute_difference_as_percent_of_the_mean_size": 3.4, "mean_absolute_difference_in_changes_between_members_as_percent_of_their_mean_size": 1.9}, "PBEsol against HSE06": {"on_each_member's_sign": {"agree": 7, "disagree": 0, "too_close_to_tell": 3}, "on_each_pair's_order": {"agree": 41, "disagree": 0, "too_close_to_tell": 4}, "mean_difference": -0.035, "mean_absolute_difference_as_percent_of_the_mean_size": 9.5, "mean_absolute_difference_in_changes_between_members_as_percent_of_their_mean_size": 8.3}}}, {"quantity": "the change that the defect makes in an atom's N 1s binding energy, in eV, with the defect in charge 0", "methods_and_checks": ["XPS binding energies by ΔSCF in VASP 6.6.1, with plane waves to 420 eV and PAW potentials, in the screened hybrid HSE06, the meta-GGA r²SCAN and the GGA PBEsol, each self-consistent. A binding energy is the total energy with one core electron taken from one atom, less the ground state's, with the atoms held. The valence electrons relax about the hole. The hole is spherical and has no spin, and the other core electrons are frozen, so there are no multiplets, spin–orbit splittings, satellites or widths. The structures were relaxed beforehand in our DFT code's HSE06. The runs have the one k-point (¼, ¼, ¼). The electron leaves the cell, and the hole's periodic images are removed by this study's own solution of Komsa and Pasquarello's model, with the layers' calculated optical permittivities. That leaves a lone hole at its nearest interface, with the thick layer on each side going on for ever, and with any layer of under 8.5 Å between them as it is. No layer has free carriers. The defect has the lowest form that a search found near its site, from starts that were built by rule or proposed by learned potentials. It's named as it was built, and its bonds show what it became. Only a few of the added and near atoms have a hole. Most near ones were picked for a bond to an added atom or for the largest change of their potential in our DFT code, so they aren't typical. Each charge has the spin that a search for lower electronic states found in our DFT code, and keeps it with the hole. Of the charges that stayed at the defect, those given are up to three that HSE06 has lowest as the Fermi level crosses the gap of GaN, with the one at its top, and the neutral one of a bare O vacancy. None under −4 was tried, and those over +4 only for some impurities and added protons. The defect's own images are removed by that model too, with static permittivities, and its cell is lined up with the clean stack at the far atoms. Each binding energy is calculated as a difference from the same line in a gas, and put on an absolute scale by the measured N 1s at 405.56 eV in NH₃ (as given in Huang, J. Chem. Theory Comput., 20, 7990, 2024). A shift uses no measured value. The valence edge of GaN is its bulk's, at the layer's middle in the clean stack, in each functional's own bands, and a crystal's includes spin–orbit coupling. Its distance from this cell's last filled level is our DFT code's, with r²SCAN's for PBEsol. A measurement from the Fermi level is higher by that level's height over the edge. Against measurements, this study's HSE06 values (r²SCAN's at metals) were off on average by 0.32 eV (28.4%) in 55 shifts of atoms at interfaces or defects (with the right sign in 50 of the 51 of 0.3 eV or more), 0.33 eV (12.1%) in 16 shifts between layers (with the right sign in 16 of the 16 of 0.3 eV or more) and 0.42 eV (42% of a typical shift of 1 eV) in 38 lines counted from another element's or from a metal's Fermi level. Our marks are 25% with nine right signs in ten for each of the first two groups, and 0.5 eV for the third. By those, the first misses. Without GeO₂'s values, whose miss led us to change Ge's PAW file, the first group was 0.29 eV (26.6%) off, and the first misses. 49 more measured values have no calculated one. A measured peak's assignment to a bonding is itself often inferred, and some were measured on another shell, as Ga's and Ge's 3d. As a test of the frozen core, HSE06's shifts between gas molecules were set against all-electron ΔSCF in PySCF: N 1s was, on average over 5 shifts, 0.07 eV (2%) off. Each value is one atom's, in one small model, and atoms of one bonding differ by a few tenths of an eV in a glass. The core is frozen but for the hole."], "members": [{"member": "a vacancy of N (built at N133), 1.4 Å into the GaN from interface 1: N238, 3.0 Å from the defect's centre, with bonds to two Si and one Ga", "HSE06": -0.07, "r²SCAN": -0.07, "PBEsol": -0.06}, {"member": "a vacancy of N (built at N262), 3.4 Å into the amorphous Si₃N₄ from interface 1: N253, 2.6 Å from the defect's centre, with bonds to two Si and one Ga", "HSE06": 0.17, "r²SCAN": 0.16, "PBEsol": 0.15}, {"member": "a vacancy of N (built at N267), 5.1 Å into the amorphous Si₃N₄ from interface 1: N245, 4.8 Å from the defect's centre, with bonds to three Si", "note": "With the defect in charge 0, Si205 lies 1.9 Å from its own site in the clean stack; 6 bonds beyond the defect's own atoms have formed or broken, so the changes include a rearrangement of the stack.", "HSE06": -0.26, "r²SCAN": -0.26, "PBEsol": -0.25}, {"member": "a vacancy of N (built at N267), 5.1 Å into the amorphous Si₃N₄ from interface 1: N284, 2.8 Å from the defect's centre, with bonds to two Si", "note": "With the defect in charge 0, Si205 lies 1.9 Å from its own site in the clean stack; 6 bonds beyond the defect's own atoms have formed or broken, so the changes include a rearrangement of the stack.", "HSE06": -2.06, "r²SCAN": -2.05, "PBEsol": -1.92}, {"member": "a vacancy of N (built at N71), 6.0 Å into the GaN from interface 2: N72, 3.1 Å from the defect's centre, with bonds to four Ga", "HSE06": 0.0, "r²SCAN": -0.01, "PBEsol": -0.01}], "agreement": {"margin": 0.1, "all methods": {"on_each_member's_sign": {"agree": 3, "disagree": 0, "too_close_to_tell": 2}, "on_each_pair's_order": {"agree": 9, "disagree": 0, "too_close_to_tell": 1}}, "r²SCAN against HSE06": {"on_each_member's_sign": {"agree": 3, "disagree": 0, "too_close_to_tell": 2}, "on_each_pair's_order": {"agree": 9, "disagree": 0, "too_close_to_tell": 1}, "mean_difference": -0.002, "mean_absolute_difference_as_percent_of_the_mean_size": 1.2, "mean_absolute_difference_in_changes_between_members_as_percent_of_their_mean_size": 1.1}, "PBEsol against HSE06": {"on_each_member's_sign": {"agree": 3, "disagree": 0, "too_close_to_tell": 2}, "on_each_pair's_order": {"agree": 9, "disagree": 0, "too_close_to_tell": 1}, "mean_difference": 0.026, "mean_absolute_difference_as_percent_of_the_mean_size": 7.4, "mean_absolute_difference_in_changes_between_members_as_percent_of_their_mean_size": 7.2}}}, {"quantity": "the change that the defect makes in an atom's N 1s binding energy, in eV, with the defect in charge −1", "methods_and_checks": ["XPS binding energies by ΔSCF in VASP 6.6.1, with plane waves to 420 eV and PAW potentials, in the screened hybrid HSE06, the meta-GGA r²SCAN and the GGA PBEsol, each self-consistent. A binding energy is the total energy with one core electron taken from one atom, less the ground state's, with the atoms held. The valence electrons relax about the hole. The hole is spherical and has no spin, and the other core electrons are frozen, so there are no multiplets, spin–orbit splittings, satellites or widths. The structures were relaxed beforehand in our DFT code's HSE06. The runs have the one k-point (¼, ¼, ¼). The electron leaves the cell, and the hole's periodic images are removed by this study's own solution of Komsa and Pasquarello's model, with the layers' calculated optical permittivities. That leaves a lone hole at its nearest interface, with the thick layer on each side going on for ever, and with any layer of under 8.5 Å between them as it is. No layer has free carriers. The defect has the lowest form that a search found near its site, from starts that were built by rule or proposed by learned potentials. It's named as it was built, and its bonds show what it became. Only a few of the added and near atoms have a hole. Most near ones were picked for a bond to an added atom or for the largest change of their potential in our DFT code, so they aren't typical. Each charge has the spin that a search for lower electronic states found in our DFT code, and keeps it with the hole. Of the charges that stayed at the defect, those given are up to three that HSE06 has lowest as the Fermi level crosses the gap of GaN, with the one at its top, and the neutral one of a bare O vacancy. None under −4 was tried, and those over +4 only for some impurities and added protons. The defect's own images are removed by that model too, with static permittivities, and its cell is lined up with the clean stack at the far atoms. Each binding energy is calculated as a difference from the same line in a gas, and put on an absolute scale by the measured N 1s at 405.56 eV in NH₃ (as given in Huang, J. Chem. Theory Comput., 20, 7990, 2024). A shift uses no measured value. The valence edge of GaN is its bulk's, at the layer's middle in the clean stack, in each functional's own bands, and a crystal's includes spin–orbit coupling. Its distance from this cell's last filled level is our DFT code's, with r²SCAN's for PBEsol. A measurement from the Fermi level is higher by that level's height over the edge. Against measurements, this study's HSE06 values (r²SCAN's at metals) were off on average by 0.32 eV (28.4%) in 55 shifts of atoms at interfaces or defects (with the right sign in 50 of the 51 of 0.3 eV or more), 0.33 eV (12.1%) in 16 shifts between layers (with the right sign in 16 of the 16 of 0.3 eV or more) and 0.42 eV (42% of a typical shift of 1 eV) in 38 lines counted from another element's or from a metal's Fermi level. Our marks are 25% with nine right signs in ten for each of the first two groups, and 0.5 eV for the third. By those, the first misses. Without GeO₂'s values, whose miss led us to change Ge's PAW file, the first group was 0.29 eV (26.6%) off, and the first misses. 49 more measured values have no calculated one. A measured peak's assignment to a bonding is itself often inferred, and some were measured on another shell, as Ga's and Ge's 3d. As a test of the frozen core, HSE06's shifts between gas molecules were set against all-electron ΔSCF in PySCF: N 1s was, on average over 5 shifts, 0.07 eV (2%) off. Each value is one atom's, in one small model, and atoms of one bonding differ by a few tenths of an eV in a glass. The core is frozen but for the hole."], "members": [{"member": "a vacancy of N (built at N133), 1.4 Å into the GaN from interface 1: N238, 3.1 Å from the defect's centre, with bonds to two Si and one Ga", "HSE06": -0.7}, {"member": "a vacancy of N (built at N240), 1.5 Å into the amorphous Si₃N₄ from interface 1: N153, 2.7 Å from the defect's centre, with bonds to two Si and one Ga", "note": "With the defect in charge −1, the stack's own bond N153–H154 has broken.", "HSE06": -2.24, "r²SCAN": -2.22, "PBEsol": -2.05}, {"member": "a vacancy of N (built at N262), 3.4 Å into the amorphous Si₃N₄ from interface 1: N253, 2.5 Å from the defect's centre, with bonds to two Si and one Ga", "HSE06": -0.38, "r²SCAN": -0.36, "PBEsol": -0.33}, {"member": "a vacancy of N (built at N269), 3.7 Å into the amorphous Si₃N₄ from interface 1: N245, 3.6 Å from the defect's centre, with bonds to three Si", "note": "With the defect in charge −1, a neighbouring Si has moved into the vacant site; Si213 lies 1.8 Å from its own site in the clean stack; Si213 has moved onto the site of N269; 4 bonds beyond the defect's own atoms have formed or broken, so the changes include a rearrangement of the stack. ", "HSE06": -0.46, "r²SCAN": -0.44, "PBEsol": -0.42}, {"member": "a vacancy of N (built at N269), 3.7 Å into the amorphous Si₃N₄ from interface 1: N267, 2.4 Å from the defect's centre, with bonds to three Si", "note": "With the defect in charge −1, a neighbouring Si has moved into the vacant site; Si213 lies 1.8 Å from its own site in the clean stack; Si213 has moved onto the site of N269; 4 bonds beyond the defect's own atoms have formed or broken, so the changes include a rearrangement of the stack. ", "HSE06": -0.33, "r²SCAN": -0.33, "PBEsol": -0.3}, {"member": "a vacancy of N (built at N267), 5.1 Å into the amorphous Si₃N₄ from interface 1: N245, 4.9 Å from the defect's centre, with bonds to three Si", "note": "With the defect in charge −1, 8 bonds beyond the defect's own atoms have formed or broken, so the changes include a rearrangement of the stack.", "HSE06": -0.44, "r²SCAN": -0.43, "PBEsol": -0.41}, {"member": "a vacancy of N (built at N267), 5.1 Å into the amorphous Si₃N₄ from interface 1: N284, 2.8 Å from the defect's centre, with bonds to two Si", "note": "With the defect in charge −1, 8 bonds beyond the defect's own atoms have formed or broken, so the changes include a rearrangement of the stack.", "HSE06": -2.67, "r²SCAN": -2.62, "PBEsol": -2.48}, {"member": "a vacancy of N (built at N255), 5.5 Å into the amorphous Si₃N₄ from interface 1: N173, 4.8 Å from the defect's centre, with bonds to two Si", "note": "With the defect in charge −1, Si207 lies 2.7 Å from its own site in the clean stack; the stack's own bond N155–H156 has broken; 5 bonds beyond the defect's own atoms have formed or broken, so the changes include a rearrangement of the stack.", "HSE06": -0.15, "r²SCAN": -0.15, "PBEsol": -0.13}, {"member": "a vacancy of N (built at N255), 5.5 Å into the amorphous Si₃N₄ from interface 1: N285, 3.8 Å from the defect's centre, with bonds to three Si", "note": "With the defect in charge −1, Si207 lies 2.7 Å from its own site in the clean stack; the stack's own bond N155–H156 has broken; 5 bonds beyond the defect's own atoms have formed or broken, so the changes include a rearrangement of the stack.", "HSE06": -1.19, "r²SCAN": -1.18, "PBEsol": -1.09}, {"member": "a vacancy of N (built at N71), 6.0 Å into the GaN from interface 2: N72, 3.1 Å from the defect's centre, with bonds to four Ga", "HSE06": -0.46, "r²SCAN": -0.46, "PBEsol": -0.43}]}, {"quantity": "the change that the defect makes in an atom's Si 2p binding energy, in eV, with the defect in charge +1", "methods_and_checks": ["XPS binding energies by ΔSCF in VASP 6.6.1, with plane waves to 420 eV and PAW potentials, in the screened hybrid HSE06, the meta-GGA r²SCAN and the GGA PBEsol, each self-consistent. A binding energy is the total energy with one core electron taken from one atom, less the ground state's, with the atoms held. The valence electrons relax about the hole. The hole is spherical and has no spin, and the other core electrons are frozen, so there are no multiplets, spin–orbit splittings, satellites or widths. The structures were relaxed beforehand in our DFT code's HSE06. The runs have the one k-point (¼, ¼, ¼). The electron leaves the cell, and the hole's periodic images are removed by this study's own solution of Komsa and Pasquarello's model, with the layers' calculated optical permittivities. That leaves a lone hole at its nearest interface, with the thick layer on each side going on for ever, and with any layer of under 8.5 Å between them as it is. No layer has free carriers. The defect has the lowest form that a search found near its site, from starts that were built by rule or proposed by learned potentials. It's named as it was built, and its bonds show what it became. Only a few of the added and near atoms have a hole. Most near ones were picked for a bond to an added atom or for the largest change of their potential in our DFT code, so they aren't typical. Each charge has the spin that a search for lower electronic states found in our DFT code, and keeps it with the hole. Of the charges that stayed at the defect, those given are up to three that HSE06 has lowest as the Fermi level crosses the gap of GaN, with the one at its top, and the neutral one of a bare O vacancy. None under −4 was tried, and those over +4 only for some impurities and added protons. The defect's own images are removed by that model too, with static permittivities, and its cell is lined up with the clean stack at the far atoms. Each binding energy is calculated as a difference from the same line in a gas, and put on an absolute scale by the measured Si 2p at 107.3 eV in SiH₄ (as given in Ozaki, arXiv:1607.05544, 2016). A shift uses no measured value. The valence edge of GaN is its bulk's, at the layer's middle in the clean stack, in each functional's own bands, and a crystal's includes spin–orbit coupling. Its distance from this cell's last filled level is our DFT code's, with r²SCAN's for PBEsol. A measurement from the Fermi level is higher by that level's height over the edge. Against measurements, this study's HSE06 values (r²SCAN's at metals) were off on average by 0.32 eV (28.4%) in 55 shifts of atoms at interfaces or defects (with the right sign in 50 of the 51 of 0.3 eV or more), 0.33 eV (12.1%) in 16 shifts between layers (with the right sign in 16 of the 16 of 0.3 eV or more) and 0.42 eV (42% of a typical shift of 1 eV) in 38 lines counted from another element's or from a metal's Fermi level. Our marks are 25% with nine right signs in ten for each of the first two groups, and 0.5 eV for the third. By those, the first misses. Without GeO₂'s values, whose miss led us to change Ge's PAW file, the first group was 0.29 eV (26.6%) off, and the first misses. 49 more measured values have no calculated one. A measured peak's assignment to a bonding is itself often inferred, and some were measured on another shell, as Ga's and Ge's 3d. Of the shifts in the first two groups, Si's 36 were 0.20 eV (10.8%) off. As a test of the frozen core, HSE06's shifts between gas molecules were set against all-electron ΔSCF in PySCF: Si 2p was, on average over 5 shifts, 0.26 eV (12%) too large. Each value is one atom's, in one small model, and atoms of one bonding differ by a few tenths of an eV in a glass. The core is frozen but for the hole."], "members": [{"member": "a vacancy of N (built at N240), 1.5 Å into the amorphous Si₃N₄ from interface 1: Si218, 1.8 Å from the defect's centre, with bonds to three N and one Si", "note": "With the defect in charge +1, the stack's own bond N153–H154 has broken.", "HSE06": -0.35, "r²SCAN": -0.4, "PBEsol": -0.35}, {"member": "a vacancy of N (built at N262), 3.4 Å into the amorphous Si₃N₄ from interface 1: Si225, 1.6 Å from the defect's centre, with bonds to three N", "HSE06": 0.15, "r²SCAN": 0.05, "PBEsol": 0.08}, {"member": "a vacancy of N (built at N269), 3.7 Å into the amorphous Si₃N₄ from interface 1: Si213, 1.5 Å from the defect's centre, with bonds to three N and one Si", "note": "With the defect in charge +1, 6 bonds beyond the defect's own atoms have formed or broken, so the changes include a rearrangement of the stack. ", "HSE06": -0.32, "r²SCAN": -0.36, "PBEsol": -0.31}, {"member": "a vacancy of N (built at N267), 5.1 Å into the amorphous Si₃N₄ from interface 1: Si205, 2.1 Å from the defect's centre, with bonds to three N and one Si", "note": "With the defect in charge +1, Si205 lies 2.0 Å from its own site in the clean stack; 6 bonds beyond the defect's own atoms have formed or broken, so the changes include a rearrangement of the stack.", "HSE06": -0.5, "r²SCAN": -0.55, "PBEsol": -0.49}, {"member": "a vacancy of N (built at N255), 5.5 Å into the amorphous Si₃N₄ from interface 1: Si207, 2.9 Å from the defect's centre, with bonds to four N", "HSE06": 0.7, "PBEsol": 0.63}]}, {"quantity": "the change that the defect makes in an atom's Si 2p binding energy, in eV, with the defect in charge −1", "methods_and_checks": ["XPS binding energies by ΔSCF in VASP 6.6.1, with plane waves to 420 eV and PAW potentials, in the screened hybrid HSE06, the meta-GGA r²SCAN and the GGA PBEsol, each self-consistent. A binding energy is the total energy with one core electron taken from one atom, less the ground state's, with the atoms held. The valence electrons relax about the hole. The hole is spherical and has no spin, and the other core electrons are frozen, so there are no multiplets, spin–orbit splittings, satellites or widths. The structures were relaxed beforehand in our DFT code's HSE06. The runs have the one k-point (¼, ¼, ¼). The electron leaves the cell, and the hole's periodic images are removed by this study's own solution of Komsa and Pasquarello's model, with the layers' calculated optical permittivities. That leaves a lone hole at its nearest interface, with the thick layer on each side going on for ever, and with any layer of under 8.5 Å between them as it is. No layer has free carriers. The defect has the lowest form that a search found near its site, from starts that were built by rule or proposed by learned potentials. It's named as it was built, and its bonds show what it became. Only a few of the added and near atoms have a hole. Most near ones were picked for a bond to an added atom or for the largest change of their potential in our DFT code, so they aren't typical. Each charge has the spin that a search for lower electronic states found in our DFT code, and keeps it with the hole. Of the charges that stayed at the defect, those given are up to three that HSE06 has lowest as the Fermi level crosses the gap of GaN, with the one at its top, and the neutral one of a bare O vacancy. None under −4 was tried, and those over +4 only for some impurities and added protons. The defect's own images are removed by that model too, with static permittivities, and its cell is lined up with the clean stack at the far atoms. Each binding energy is calculated as a difference from the same line in a gas, and put on an absolute scale by the measured Si 2p at 107.3 eV in SiH₄ (as given in Ozaki, arXiv:1607.05544, 2016). A shift uses no measured value. The valence edge of GaN is its bulk's, at the layer's middle in the clean stack, in each functional's own bands, and a crystal's includes spin–orbit coupling. Its distance from this cell's last filled level is our DFT code's, with r²SCAN's for PBEsol. A measurement from the Fermi level is higher by that level's height over the edge. Against measurements, this study's HSE06 values (r²SCAN's at metals) were off on average by 0.32 eV (28.4%) in 55 shifts of atoms at interfaces or defects (with the right sign in 50 of the 51 of 0.3 eV or more), 0.33 eV (12.1%) in 16 shifts between layers (with the right sign in 16 of the 16 of 0.3 eV or more) and 0.42 eV (42% of a typical shift of 1 eV) in 38 lines counted from another element's or from a metal's Fermi level. Our marks are 25% with nine right signs in ten for each of the first two groups, and 0.5 eV for the third. By those, the first misses. Without GeO₂'s values, whose miss led us to change Ge's PAW file, the first group was 0.29 eV (26.6%) off, and the first misses. 49 more measured values have no calculated one. A measured peak's assignment to a bonding is itself often inferred, and some were measured on another shell, as Ga's and Ge's 3d. Of the shifts in the first two groups, Si's 36 were 0.20 eV (10.8%) off. As a test of the frozen core, HSE06's shifts between gas molecules were set against all-electron ΔSCF in PySCF: Si 2p was, on average over 5 shifts, 0.26 eV (12%) too large. Each value is one atom's, in one small model, and atoms of one bonding differ by a few tenths of an eV in a glass. The core is frozen but for the hole."], "members": [{"member": "a vacancy of N (built at N240), 1.5 Å into the amorphous Si₃N₄ from interface 1: Si218, 1.8 Å from the defect's centre, with bonds to three N and one Si", "note": "With the defect in charge −1, the stack's own bond N153–H154 has broken.", "HSE06": -1.31, "r²SCAN": -1.33, "PBEsol": -1.22}, {"member": "a vacancy of N (built at N262), 3.4 Å into the amorphous Si₃N₄ from interface 1: Si225, 1.7 Å from the defect's centre, with bonds to three N and one Si", "HSE06": -1.92, "r²SCAN": -1.93, "PBEsol": -1.74}, {"member": "a vacancy of N (built at N269), 3.7 Å into the amorphous Si₃N₄ from interface 1: Si213, 0.8 Å from the defect's centre, with bonds to two N and two Si", "note": "With the defect in charge −1, a neighbouring Si has moved into the vacant site; Si213 lies 1.8 Å from its own site in the clean stack; Si213 has moved onto the site of N269; 4 bonds beyond the defect's own atoms have formed or broken, so the changes include a rearrangement of the stack. ", "HSE06": -1.96, "r²SCAN": -2.02, "PBEsol": -1.81}, {"member": "a vacancy of N (built at N267), 5.1 Å into the amorphous Si₃N₄ from interface 1: Si205, 1.4 Å from the defect's centre, with bonds to two N and one Si", "note": "With the defect in charge −1, 8 bonds beyond the defect's own atoms have formed or broken, so the changes include a rearrangement of the stack. Going by the potential at this atom in our DFT code's HSE06, a cell of twice the area would add +0.15 eV to its line.", "HSE06": -3.01, "r²SCAN": -3.05, "PBEsol": -2.69}, {"member": "a vacancy of N (built at N255), 5.5 Å into the amorphous Si₃N₄ from interface 1: Si207, 4.0 Å from the defect's centre, with bonds to three N and one Si", "note": "With the defect in charge −1, Si207 lies 2.7 Å from its own site in the clean stack; the stack's own bond N155–H156 has broken; 5 bonds beyond the defect's own atoms have formed or broken, so the changes include a rearrangement of the stack.", "HSE06": -1.52, "r²SCAN": -1.54, "PBEsol": -1.43}], "agreement": {"margin": 0.1, "all methods": {"on_each_member's_sign": {"agree": 5, "disagree": 0}, "on_each_pair's_order": {"agree": 9, "disagree": 0, "too_close_to_tell": 1}}, "r²SCAN against HSE06": {"on_each_member's_sign": {"agree": 5, "disagree": 0}, "on_each_pair's_order": {"agree": 9, "disagree": 0, "too_close_to_tell": 1}, "mean_difference": -0.03, "mean_absolute_difference_as_percent_of_the_mean_size": 1.5, "mean_absolute_difference_in_changes_between_members_as_percent_of_their_mean_size": 3.1}, "PBEsol against HSE06": {"on_each_member's_sign": {"agree": 5, "disagree": 0}, "on_each_pair's_order": {"agree": 9, "disagree": 0, "too_close_to_tell": 1}, "mean_difference": 0.166, "mean_absolute_difference_as_percent_of_the_mean_size": 8.5, "mean_absolute_difference_in_changes_between_members_as_percent_of_their_mean_size": 14.3}}}, {"quantity": "the change that the defect makes in an atom's Si 2p binding energy, in eV, with the defect in charge 0", "methods_and_checks": ["XPS binding energies by ΔSCF in VASP 6.6.1, with plane waves to 420 eV and PAW potentials, in the screened hybrid HSE06, the meta-GGA r²SCAN and the GGA PBEsol, each self-consistent. A binding energy is the total energy with one core electron taken from one atom, less the ground state's, with the atoms held. The valence electrons relax about the hole. The hole is spherical and has no spin, and the other core electrons are frozen, so there are no multiplets, spin–orbit splittings, satellites or widths. The structures were relaxed beforehand in our DFT code's HSE06. The runs have the one k-point (¼, ¼, ¼). The electron leaves the cell, and the hole's periodic images are removed by this study's own solution of Komsa and Pasquarello's model, with the layers' calculated optical permittivities. That leaves a lone hole at its nearest interface, with the thick layer on each side going on for ever, and with any layer of under 8.5 Å between them as it is. No layer has free carriers. The defect has the lowest form that a search found near its site, from starts that were built by rule or proposed by learned potentials. It's named as it was built, and its bonds show what it became. Only a few of the added and near atoms have a hole. Most near ones were picked for a bond to an added atom or for the largest change of their potential in our DFT code, so they aren't typical. Each charge has the spin that a search for lower electronic states found in our DFT code, and keeps it with the hole. Of the charges that stayed at the defect, those given are up to three that HSE06 has lowest as the Fermi level crosses the gap of GaN, with the one at its top, and the neutral one of a bare O vacancy. None under −4 was tried, and those over +4 only for some impurities and added protons. The defect's own images are removed by that model too, with static permittivities, and its cell is lined up with the clean stack at the far atoms. Each binding energy is calculated as a difference from the same line in a gas, and put on an absolute scale by the measured Si 2p at 107.3 eV in SiH₄ (as given in Ozaki, arXiv:1607.05544, 2016). A shift uses no measured value. The valence edge of GaN is its bulk's, at the layer's middle in the clean stack, in each functional's own bands, and a crystal's includes spin–orbit coupling. Its distance from this cell's last filled level is our DFT code's, with r²SCAN's for PBEsol. A measurement from the Fermi level is higher by that level's height over the edge. Against measurements, this study's HSE06 values (r²SCAN's at metals) were off on average by 0.32 eV (28.4%) in 55 shifts of atoms at interfaces or defects (with the right sign in 50 of the 51 of 0.3 eV or more), 0.33 eV (12.1%) in 16 shifts between layers (with the right sign in 16 of the 16 of 0.3 eV or more) and 0.42 eV (42% of a typical shift of 1 eV) in 38 lines counted from another element's or from a metal's Fermi level. Our marks are 25% with nine right signs in ten for each of the first two groups, and 0.5 eV for the third. By those, the first misses. Without GeO₂'s values, whose miss led us to change Ge's PAW file, the first group was 0.29 eV (26.6%) off, and the first misses. 49 more measured values have no calculated one. A measured peak's assignment to a bonding is itself often inferred, and some were measured on another shell, as Ga's and Ge's 3d. Of the shifts in the first two groups, Si's 36 were 0.20 eV (10.8%) off. As a test of the frozen core, HSE06's shifts between gas molecules were set against all-electron ΔSCF in PySCF: Si 2p was, on average over 5 shifts, 0.26 eV (12%) too large. Each value is one atom's, in one small model, and atoms of one bonding differ by a few tenths of an eV in a glass. The core is frozen but for the hole."], "members": [{"member": "a vacancy of N (built at N262), 3.4 Å into the amorphous Si₃N₄ from interface 1: Si225, 1.7 Å from the defect's centre, with bonds to three N", "HSE06": -0.82, "r²SCAN": -0.87, "PBEsol": -0.8}, {"member": "a vacancy of N (built at N267), 5.1 Å into the amorphous Si₃N₄ from interface 1: Si205, 2.0 Å from the defect's centre, with bonds to three N and one Si", "note": "With the defect in charge 0, Si205 lies 1.9 Å from its own site in the clean stack; 6 bonds beyond the defect's own atoms have formed or broken, so the changes include a rearrangement of the stack.", "HSE06": -1.44, "r²SCAN": -1.44, "PBEsol": -1.31}], "agreement": {"margin": 0.1, "all methods": {"on_each_member's_sign": {"agree": 2, "disagree": 0}, "on_each_pair's_order": {"agree": 1, "disagree": 0}}, "r²SCAN against HSE06": {"on_each_member's_sign": {"agree": 2, "disagree": 0}, "on_each_pair's_order": {"agree": 1, "disagree": 0}, "mean_difference": -0.025, "mean_absolute_difference_as_percent_of_the_mean_size": 2.2, "mean_absolute_difference_in_changes_between_members_as_percent_of_their_mean_size": 8.1}, "PBEsol against HSE06": {"on_each_member's_sign": {"agree": 2, "disagree": 0}, "on_each_pair's_order": {"agree": 1, "disagree": 0}, "mean_difference": 0.075, "mean_absolute_difference_as_percent_of_the_mean_size": 6.6, "mean_absolute_difference_in_changes_between_members_as_percent_of_their_mean_size": 17.7}}}, {"quantity": "the change that the defect makes in an atom's Si 2p binding energy, in eV, with the defect in charge +3", "methods_and_checks": ["XPS binding energies by ΔSCF in VASP 6.6.1, with plane waves to 420 eV and PAW potentials, in the screened hybrid HSE06, the meta-GGA r²SCAN and the GGA PBEsol, each self-consistent. A binding energy is the total energy with one core electron taken from one atom, less the ground state's, with the atoms held. The valence electrons relax about the hole. The hole is spherical and has no spin, and the other core electrons are frozen, so there are no multiplets, spin–orbit splittings, satellites or widths. The structures were relaxed beforehand in our DFT code's HSE06. The runs have the one k-point (¼, ¼, ¼). The electron leaves the cell, and the hole's periodic images are removed by this study's own solution of Komsa and Pasquarello's model, with the layers' calculated optical permittivities. That leaves a lone hole at its nearest interface, with the thick layer on each side going on for ever, and with any layer of under 8.5 Å between them as it is. No layer has free carriers. The defect has the lowest form that a search found near its site, from starts that were built by rule or proposed by learned potentials. It's named as it was built, and its bonds show what it became. Only a few of the added and near atoms have a hole. Most near ones were picked for a bond to an added atom or for the largest change of their potential in our DFT code, so they aren't typical. Each charge has the spin that a search for lower electronic states found in our DFT code, and keeps it with the hole. Of the charges that stayed at the defect, those given are up to three that HSE06 has lowest as the Fermi level crosses the gap of GaN, with the one at its top, and the neutral one of a bare O vacancy. None under −4 was tried, and those over +4 only for some impurities and added protons. The defect's own images are removed by that model too, with static permittivities, and its cell is lined up with the clean stack at the far atoms. Each binding energy is calculated as a difference from the same line in a gas, and put on an absolute scale by the measured Si 2p at 107.3 eV in SiH₄ (as given in Ozaki, arXiv:1607.05544, 2016). A shift uses no measured value. The valence edge of GaN is its bulk's, at the layer's middle in the clean stack, in each functional's own bands, and a crystal's includes spin–orbit coupling. Its distance from this cell's last filled level is our DFT code's, with r²SCAN's for PBEsol. A measurement from the Fermi level is higher by that level's height over the edge. Against measurements, this study's HSE06 values (r²SCAN's at metals) were off on average by 0.32 eV (28.4%) in 55 shifts of atoms at interfaces or defects (with the right sign in 50 of the 51 of 0.3 eV or more), 0.33 eV (12.1%) in 16 shifts between layers (with the right sign in 16 of the 16 of 0.3 eV or more) and 0.42 eV (42% of a typical shift of 1 eV) in 38 lines counted from another element's or from a metal's Fermi level. Our marks are 25% with nine right signs in ten for each of the first two groups, and 0.5 eV for the third. By those, the first misses. Without GeO₂'s values, whose miss led us to change Ge's PAW file, the first group was 0.29 eV (26.6%) off, and the first misses. 49 more measured values have no calculated one. A measured peak's assignment to a bonding is itself often inferred, and some were measured on another shell, as Ga's and Ge's 3d. Of the shifts in the first two groups, Si's 36 were 0.20 eV (10.8%) off. As a test of the frozen core, HSE06's shifts between gas molecules were set against all-electron ΔSCF in PySCF: Si 2p was, on average over 5 shifts, 0.26 eV (12%) too large. Each value is one atom's, in one small model, and atoms of one bonding differ by a few tenths of an eV in a glass. The core is frozen but for the hole."], "members": [{"member": "a vacancy of N (built at N269), 3.7 Å into the amorphous Si₃N₄ from interface 1: Si213, 2.4 Å from the defect's centre, with bonds to four N", "note": "With the defect in charge +3, the stack's own bond N153–H154 has broken; 8 bonds beyond the defect's own atoms have formed or broken, so the changes include a rearrangement of the stack. ", "HSE06": 1.42, "r²SCAN": 1.35, "PBEsol": 1.24}, {"member": "a vacancy of N (built at N267), 5.1 Å into the amorphous Si₃N₄ from interface 1: Si205, 2.7 Å from the defect's centre, with bonds to four N", "note": "With the defect in charge +3, 6 bonds beyond the defect's own atoms have formed or broken, so the changes include a rearrangement of the stack.", "HSE06": 1.36, "r²SCAN": 1.26, "PBEsol": 1.16}], "agreement": {"margin": 0.1, "all methods": {"on_each_member's_sign": {"agree": 2, "disagree": 0}, "on_each_pair's_order": {"agree": 0, "disagree": 0, "too_close_to_tell": 1}}, "r²SCAN against HSE06": {"on_each_member's_sign": {"agree": 2, "disagree": 0}, "on_each_pair's_order": {"agree": 0, "disagree": 0, "too_close_to_tell": 1}, "mean_difference": -0.085, "mean_absolute_difference_as_percent_of_the_mean_size": 6.1, "mean_absolute_difference_in_changes_between_members_as_percent_of_their_mean_size": null}, "PBEsol against HSE06": {"on_each_member's_sign": {"agree": 2, "disagree": 0}, "on_each_pair's_order": {"agree": 0, "disagree": 0, "too_close_to_tell": 1}, "mean_difference": -0.19, "mean_absolute_difference_as_percent_of_the_mean_size": 13.7, "mean_absolute_difference_in_changes_between_members_as_percent_of_their_mean_size": null}}}]}